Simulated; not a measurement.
{"subject": "A step of wet etching: the Si–N bond of SiF₃–NHSi(CH₃)₃, attacked in water by HF, with 3 further water molecules", "context": "The cluster is a free molecule that stands for one site of SiCN, with no lattice to hold it. The etchant is met in dilute HF. Clusters and etchants are crossed systematically, so this needn't be a workable etch, and one step's rate isn't a film's etch rate.", "cluster_smiles": "C[Si](C)(C)[NH:2][Si:1](F)(F)F", "etchant_smiles": "[FH:3]", "numbered_atoms": "1 is the centre, 2 leaves it, and 3 or an atom like it attacks. Protons on N, O, S and halogens are free to move, so the names are of the starting forms.", "total_charge": 0, "method": {"search": "A learned potential (OrbMol-v2), with a correction for the solvent that we fitted to DFT, searched at random for the complexes, intermediates and saddles, with protons passing directly or by way of the other molecules. It kept only paths on which the named etchant breaks the named bond, though a water may bind the centre too, and which leave the cluster's other bonds whole. So an attack by another of the molecules, on another bond or on a capping group may be faster. Most of that search ran on a quicker network that we taught to copy the potential, which then refined the lowest. All structures are closed shells, so no path by way of radicals, or of the solid's own electrons and holes, was searched.", "structures_and_vibrations": "B3LYP-D4 in PySCF, in a C-PCM continuum of water with SMD's radii (but at least 2 Å for metals), then converged the lowest candidates, followed each saddle downhill to both its ends by relaxations in short steps, and gave the vibrations, by differences of its forces. Its basis is def2-SVP on H to F, and def2-TZVP on heavier atoms without the main groups' f functions, with diffuse functions on N, chalcogens and halogens. Every structure, vibration and energy here is from DFT or beyond. ", "energies": "Final energies are single points by PySCF, in the def2-TZVPD basis with density fitting, in SMD's continuum of water at 25 °C, with SMD18's radii for Br and I and at least 2 Å for each metal. Elements past Kr have def2's scalar-relativistic core potentials, and there is no other relativity, no spin–orbit coupling and no counterpoise correction. The second continuum is C-PCM, with 1.2 times the van der Waals radii (1.32 Å for H, and at least 2.4 Å for metals) and no surface tensions. The values in a vacuum are on the same structures. There most ions with two or more negative charges don't bind their last electrons, which only the basis holds in. CCSD(T) is a composite estimate of its basis limit in a vacuum, with ωB97M-V's solvation energy added: Hartree–Fock in quadruple zeta, MP2's correlation extrapolated from triple and quadruple zeta (both by PySCF), and Psi4's DLPNO-CCSD(T) less its local MP2 in triple zeta, with its normal cut-offs, but for a tight one on pairs and looser ones on triples. The bases are jun-cc-pV(n+d)Z for H, B to F and Al to Cl, cc-pwCVnZ for the d block, and aug-cc-pwCVnZ less its highest diffuse shell for the heavier p block, with core potentials from Cu on. The d block's outer cores and the heavier p block's d shells are correlated, and other cores are frozen. On 14 small reactions of ours, the local approximation was 0.014 eV (0.6% of their mean size) from canonical CCSD(T) on average, and at most 0.04 eV (3%), and bound every complex a little too weakly. ωB97M-V was repeated in def2-QZVPPD, as a check of the basis. Psi4 repeated ωB97M-V as a second code, with PCMSolver's IEF-PCM on the same spheres, in the median of five tilings. It began from PySCF's orbitals in a small basis, and took from PySCF SMD's surface tensions and any core potentials' integrals.", "charges_and_bond_orders": "Charges, Wiberg's bond orders (both in intrinsic atomic orbitals) and frontier levels are ωB97M-V's in SMD. Atoms are numbered by their lines in that point's own structure, and angles are in degrees.", "free_energies": "A free energy adds to each method's energy the zero-point and thermal terms of a rigid rotor and harmonic oscillator, with Grimme's free-rotor entropy for soft modes, at 1 mol/L. Each state is the lowest arrangement that was found for it, with no symmetry number or entropy of conformers, so values are for one bond. Changes of conformer and of hydrogen bonds, the moves of protons away from an intermediate's centre or within the reactants' and products' complexes, and a metal's uptake of water are all taken to be fast.", "barriers_and_rates": "The barrier is the largest rise in free energy along the path, from the separate reactants, their complex, or any intermediate that is reached before that rise's top. B3LYP-D4, with estimated thermal terms, judges which minima off the path are so reached. But where such a minimum seemed deep enough to raise the barrier, and its way in lay within about 30 kJ/mol of that top, ωB97M-V at 25 °C settles it for all methods. Every method's barrier is along the path that is lowest by ωB97M-V, which needn't be its own lowest. Rates are Eyring's, with no tunnelling or recrossing. The continuum is that of pure water at 25 °C at every temperature, which is a rough stand-in for a hot or concentrated bath, and its own entropy is counted in the energy. Bringing molecules together costs a gas's entropy here, so a barrier from the separate reactants probably grows too fast with temperature, by roughly 15 kJ/mol in 100 K, and these rates give no reliable activation energy."}, "known_errors": "These calculations missed their check against measurements, in every method. On 31 measured rates of molecules in water, ωB97M-V's barriers are 13 kJ/mol (17%) off on average, which is over a hundredfold in rate. It orders 49 of 53 clearly different pairs of molecules' rates rightly, but its differences are about as far off as the measured ones are large. Against 19 etch rates of Si, Ge and their compounds, each taken as one site's barrier, it's 27 kJ/mol (30%) off, and orders only 16 of 21 clear pairs rightly, so it doesn't predict selectivities. Its 22 activation energies are 30 kJ/mol (51%) too low on average. No molecule tested an oxidation, fluoride's attack on Si, or any bond of Si or Ge but Si–O, and nothing tested HfO₂, ZrO₂, a low-k film or any III–V compound but AlN. For Si–N bonds, ωB97M-V's barriers are 38 kJ/mol (40%) too low on average against six etch rates of silicon nitride, and they wrongly make it faster than silica in dilute HF. In our own tests, three new searches in place of the one, with an earlier and less thorough way of following them up, moved 102 barriers by 4 kJ/mol (6%) on average, 13 of them by over 10, and by at most 26. Converging and vibrating the structures again in a triple-zeta basis on every atom moved 21 smaller cases' barriers by 1.2 kJ/mol (1.4%) on average, and by at most 4. The forces leave out the grid's response. Adding it, on a finer grid, moved 34 structures' free energies by 0.3 kJ/mol on average (0.4% of a typical barrier), and by at most 3.", "separate_reactants": {"about": "The zero of every level is the cluster alone at 1 mol/L, and the etchant together with its waters at 1 mol/L, each in the continuum.", "cluster": {"centre": "Si6", "centre's_charge": 2.07, "centre's_neighbours": [{"atoms": "Si6–N5", "group": "NH(Si), which leaves", "length_ang": 1.658, "bond_order": 0.89, "charge": -1.21, "hydrogen_bonds_accepted": 0}, {"atoms": "Si6–F7", "group": "F", "length_ang": 1.595, "bond_order": 0.66, "charge": -0.57, "hydrogen_bonds_accepted": 0, "angle_from_the_leaving_atom": 111}, {"atoms": "Si6–F8", "group": "F", "length_ang": 1.598, "bond_order": 0.64, "charge": -0.58, "hydrogen_bonds_accepted": 0, "angle_from_the_leaving_atom": 115}, {"atoms": "Si6–F9", "group": "F", "length_ang": 1.598, "bond_order": 0.64, "charge": -0.58, "hydrogen_bonds_accepted": 0, "angle_from_the_leaving_atom": 115}], "highest_filled_eV": -10.01, "lowest_empty_eV": 0.775}, "etchant_with_its_waters": {"molecules": "HF + 3 H₂O", "highest_filled_eV": -11.694}}, "mechanism": "associative: the centre takes a new group, and the bond breaks afterwards", "lowest_path_found": [{"point": "the reactants' complex", "molecules": "Si₂C₃H₁₀NF₃ + HF + 3 H₂O", "free_energy_at_25_C_kJ_per_mol": {"ωB97M-V": 30.7, "PBE0-D3(BJ)": 28.0, "r²SCAN-D4": 27.4, "LC-ωPBE-D3(BJ)": 30.2, "ωB97M-V in C-PCM": 34.6}, "energy_without_thermal_terms_by_ωB97M-V_kJ_per_mol": -20.5, "centre": "Si6", "centre's_charge": 2.06, "centre's_neighbours": [{"atoms": "Si6–N5", "group": "NH(Si), which leaves", "length_ang": 1.666, "bond_order": 0.87, "charge": -1.2, "hydrogen_bonds_accepted": 1}, {"atoms": "Si6–F7", "group": "F", "length_ang": 1.597, "bond_order": 0.65, "charge": -0.57, "hydrogen_bonds_accepted": 0, "angle_from_the_leaving_atom": 115}, {"atoms": "Si6–F8", "group": "F", "length_ang": 1.596, "bond_order": 0.65, "charge": -0.57, "hydrogen_bonds_accepted": 0, "angle_from_the_leaving_atom": 114}, {"atoms": "Si6–F9", "group": "F", "length_ang": 1.592, "bond_order": 0.66, "charge": -0.56, "hydrogen_bonds_accepted": 0, "angle_from_the_leaving_atom": 112}]}, {"point": "saddle 1", "what": "Between the two ends of its descents, Si6–F10 forms, H24 moves from F10 to O13 and H30 moves from O13 to O11.", "unstable_mode_per_cm": "242i", "that_mode_mostly_changes": ["Si6–F10", "F10–H24", "O13–H24"], "free_energy_at_25_C_kJ_per_mol": {"ωB97M-V": 34.6, "PBE0-D3(BJ)": 35.8, "r²SCAN-D4": 28.8, "LC-ωPBE-D3(BJ)": 36.4, "ωB97M-V in C-PCM": 41.3}, "energy_without_thermal_terms_by_ωB97M-V_kJ_per_mol": -18.0, "centre": "Si6", "centre's_charge": 2.02, "centre's_neighbours": [{"atoms": "Si6–N5", "group": "NH(Si), which leaves", "length_ang": 1.685, "bond_order": 0.84, "charge": -1.18, "hydrogen_bonds_accepted": 1}, {"atoms": "Si6–F7", "group": "F", "length_ang": 1.603, "bond_order": 0.64, "charge": -0.58, "hydrogen_bonds_accepted": 0, "angle_from_the_leaving_atom": 121}, {"atoms": "Si6–F8", "group": "F", "length_ang": 1.626, "bond_order": 0.59, "charge": -0.6, "hydrogen_bonds_accepted": 0, "angle_from_the_leaving_atom": 102}, {"atoms": "Si6–F9", "group": "F", "length_ang": 1.603, "bond_order": 0.64, "charge": -0.57, "hydrogen_bonds_accepted": 0, "angle_from_the_leaving_atom": 120}, {"atoms": "Si6–F10", "group": "F", "length_ang": 2.288, "bond_order": 0.18, "charge": -0.59, "hydrogen_bonds_accepted": 1, "angle_from_the_leaving_atom": 82}], "other_changing_bonds": [{"atoms": "F10–H24", "length_ang": 1.157, "bond_order": 0.39}, {"atoms": "O11–H30", "length_ang": 1.559, "bond_order": 0.18}, {"atoms": "O13–H24", "length_ang": 1.189, "bond_order": 0.43}, {"atoms": "O13–H30", "length_ang": 1.022, "bond_order": 0.66}], "other_imaginary_modes_counted_as_real_per_cm": ["12i"]}, {"point": "intermediate 1", "what": "an adduct", "molecules": "Si₂C₃H₁₀NF₄⁻ + H₃O⁺ + 2 H₂O", "free_energy_at_25_C_kJ_per_mol": {"ωB97M-V": 8.6, "PBE0-D3(BJ)": 9.4, "r²SCAN-D4": 2.6, "LC-ωPBE-D3(BJ)": 7.6, "ωB97M-V in C-PCM": 25.1}, "energy_without_thermal_terms_by_ωB97M-V_kJ_per_mol": -57.9, "centre": "Si6", "centre's_charge": 2.0, "centre's_neighbours": [{"atoms": "Si6–N5", "group": "NH(Si), which leaves", "length_ang": 1.748, "bond_order": 0.71, "charge": -1.14, "hydrogen_bonds_accepted": 1}, {"atoms": "Si6–F7", "group": "F", "length_ang": 1.695, "bond_order": 0.52, "charge": -0.65, "hydrogen_bonds_accepted": 0, "angle_from_the_leaving_atom": 93}, {"atoms": "Si6–F8", "group": "F", "length_ang": 1.637, "bond_order": 0.6, "charge": -0.6, "hydrogen_bonds_accepted": 0, "angle_from_the_leaving_atom": 124}, {"atoms": "Si6–F9", "group": "F", "length_ang": 1.64, "bond_order": 0.6, "charge": -0.6, "hydrogen_bonds_accepted": 0, "angle_from_the_leaving_atom": 120}, {"atoms": "Si6–F10", "group": "F", "length_ang": 1.722, "bond_order": 0.47, "charge": -0.62, "hydrogen_bonds_accepted": 1, "angle_from_the_leaving_atom": 91}], "imaginary_modes_counted_as_real_per_cm": ["19i"]}, {"point": "saddle 2", "what": "Between the two ends of its descents, H25 moves from O11 to N5.", "unstable_mode_per_cm": "645i", "that_mode_mostly_changes": ["N5–H25", "O11–H25"], "free_energy_at_25_C_kJ_per_mol": {"ωB97M-V": 2.0, "PBE0-D3(BJ)": 0.8, "r²SCAN-D4": -6.9, "LC-ωPBE-D3(BJ)": -0.6, "ωB97M-V in C-PCM": 15.3}, "energy_without_thermal_terms_by_ωB97M-V_kJ_per_mol": -56.3, "note": "By ωB97M-V, with the thermal terms, it lies under a neighbouring minimum, and so is no barrier from that side.", "centre": "Si6", "centre's_charge": 2.02, "centre's_neighbours": [{"atoms": "Si6–N5", "group": "NH(Si), which leaves", "length_ang": 1.769, "bond_order": 0.67, "charge": -1.09, "hydrogen_bonds_accepted": 1}, {"atoms": "Si6–F7", "group": "F", "length_ang": 1.69, "bond_order": 0.53, "charge": -0.64, "hydrogen_bonds_accepted": 0, "angle_from_the_leaving_atom": 92}, {"atoms": "Si6–F8", "group": "F", "length_ang": 1.633, "bond_order": 0.61, "charge": -0.59, "hydrogen_bonds_accepted": 0, "angle_from_the_leaving_atom": 124}, {"atoms": "Si6–F9", "group": "F", "length_ang": 1.636, "bond_order": 0.6, "charge": -0.6, "hydrogen_bonds_accepted": 0, "angle_from_the_leaving_atom": 119}, {"atoms": "Si6–F10", "group": "F", "length_ang": 1.713, "bond_order": 0.48, "charge": -0.62, "hydrogen_bonds_accepted": 1, "angle_from_the_leaving_atom": 90}], "other_changing_bonds": [{"atoms": "N5–H25", "length_ang": 1.393, "bond_order": 0.34}, {"atoms": "O11–H25", "length_ang": 1.151, "bond_order": 0.49}]}, {"point": "intermediate 2", "what": "an adduct", "molecules": "Si₂C₃H₁₁NF₄ + 3 H₂O", "free_energy_at_25_C_kJ_per_mol": {"ωB97M-V": -27.7, "PBE0-D3(BJ)": -22.5, "r²SCAN-D4": -26.2, "LC-ωPBE-D3(BJ)": -28.1, "ωB97M-V in C-PCM": -21.3}, "energy_without_thermal_terms_by_ωB97M-V_kJ_per_mol": -88.5, "centre": "Si6", "centre's_charge": 2.04, "centre's_neighbours": [{"atoms": "Si6–N5", "group": "NH₂(Si), which leaves", "length_ang": 1.817, "bond_order": 0.58, "charge": -0.96, "hydrogen_bonds_accepted": 0}, {"atoms": "Si6–F7", "group": "F", "length_ang": 1.63, "bond_order": 0.61, "charge": -0.59, "hydrogen_bonds_accepted": 0, "angle_from_the_leaving_atom": 121}, {"atoms": "Si6–F8", "group": "F", "length_ang": 1.628, "bond_order": 0.62, "charge": -0.59, "hydrogen_bonds_accepted": 0, "angle_from_the_leaving_atom": 119}, {"atoms": "Si6–F9", "group": "F", "length_ang": 1.679, "bond_order": 0.53, "charge": -0.64, "hydrogen_bonds_accepted": 0, "angle_from_the_leaving_atom": 90}, {"atoms": "Si6–F10", "group": "F", "length_ang": 1.679, "bond_order": 0.53, "charge": -0.64, "hydrogen_bonds_accepted": 0, "angle_from_the_leaving_atom": 89}], "imaginary_modes_counted_as_real_per_cm": ["11i"]}, {"point": "saddle 3", "what": "Between the two ends of its descents, Si6–O12 forms.", "unstable_mode_per_cm": "70i", "that_mode_mostly_changes": ["Si6–O12"], "free_energy_at_25_C_kJ_per_mol": {"ωB97M-V": -16.9, "PBE0-D3(BJ)": -7.3, "r²SCAN-D4": -15.3, "LC-ωPBE-D3(BJ)": -13.4, "ωB97M-V in C-PCM": -9.4}, "energy_without_thermal_terms_by_ωB97M-V_kJ_per_mol": -83.8, "centre": "Si6", "centre's_charge": 2.03, "centre's_neighbours": [{"atoms": "Si6–N5", "group": "NH₂(Si), which leaves", "length_ang": 1.846, "bond_order": 0.56, "charge": -0.94, "hydrogen_bonds_accepted": 0}, {"atoms": "Si6–F7", "group": "F", "length_ang": 1.67, "bond_order": 0.54, "charge": -0.63, "hydrogen_bonds_accepted": 0, "angle_from_the_leaving_atom": 88}, {"atoms": "Si6–F8", "group": "F", "length_ang": 1.622, "bond_order": 0.6, "charge": -0.59, "hydrogen_bonds_accepted": 0, "angle_from_the_leaving_atom": 110}, {"atoms": "Si6–F9", "group": "F", "length_ang": 1.684, "bond_order": 0.52, "charge": -0.61, "hydrogen_bonds_accepted": 1, "angle_from_the_leaving_atom": 88}, {"atoms": "Si6–F10", "group": "F", "length_ang": 1.631, "bond_order": 0.62, "charge": -0.59, "hydrogen_bonds_accepted": 0, "angle_from_the_leaving_atom": 139}, {"atoms": "Si6–O12", "group": "OH₂", "length_ang": 3.104, "bond_order": 0.05, "charge": -0.81, "hydrogen_bonds_accepted": 0, "angle_from_the_leaving_atom": 69}]}, {"point": "intermediate 3", "what": "an adduct", "molecules": "Si₂C₃H₁₃NOF₄ + 2 H₂O", "free_energy_at_25_C_kJ_per_mol": {"ωB97M-V": -55.3, "PBE0-D3(BJ)": -43.8, "r²SCAN-D4": -56.4, "LC-ωPBE-D3(BJ)": -53.8, "ωB97M-V in C-PCM": -46.8}, "energy_without_thermal_terms_by_ωB97M-V_kJ_per_mol": -131.1, "centre": "Si6", "centre's_charge": 1.97, "centre's_neighbours": [{"atoms": "Si6–N5", "group": "NH₂(Si), which leaves", "length_ang": 1.931, "bond_order": 0.46, "charge": -0.92, "hydrogen_bonds_accepted": 0}, {"atoms": "Si6–F7", "group": "F", "length_ang": 1.701, "bond_order": 0.52, "charge": -0.6, "hydrogen_bonds_accepted": 1, "angle_from_the_leaving_atom": 176}, {"atoms": "Si6–F8", "group": "F", "length_ang": 1.672, "bond_order": 0.52, "charge": -0.63, "hydrogen_bonds_accepted": 0, "angle_from_the_leaving_atom": 91}, {"atoms": "Si6–F9", "group": "F", "length_ang": 1.673, "bond_order": 0.54, "charge": -0.63, "hydrogen_bonds_accepted": 0, "angle_from_the_leaving_atom": 90}, {"atoms": "Si6–F10", "group": "F", "length_ang": 1.684, "bond_order": 0.52, "charge": -0.64, "hydrogen_bonds_accepted": 0, "angle_from_the_leaving_atom": 88}, {"atoms": "Si6–O12", "group": "OH₂", "length_ang": 1.882, "bond_order": 0.4, "charge": -0.7, "hydrogen_bonds_accepted": 0, "angle_from_the_leaving_atom": 87}]}, {"point": "saddle 4", "what": "Between the two ends of its descents, Si6–N5 breaks and H29 moves from O12 to O11.", "unstable_mode_per_cm": "54i", "that_mode_mostly_changes": ["N5–Si6"], "free_energy_at_25_C_kJ_per_mol": {"ωB97M-V": 11.6, "PBE0-D3(BJ)": 18.4, "r²SCAN-D4": 5.7, "LC-ωPBE-D3(BJ)": 16.2, "ωB97M-V in C-PCM": 29.4}, "energy_without_thermal_terms_by_ωB97M-V_kJ_per_mol": -55.3, "centre": "Si6", "centre's_charge": 2.05, "centre's_neighbours": [{"atoms": "Si6–N5", "group": "NH₂(Si), which leaves", "length_ang": 3.318, "bond_order": 0.04, "charge": -1.01, "hydrogen_bonds_accepted": 0}, {"atoms": "Si6–F7", "group": "F", "length_ang": 1.683, "bond_order": 0.53, "charge": -0.64, "hydrogen_bonds_accepted": 0, "angle_from_the_leaving_atom": 94}, {"atoms": "Si6–F8", "group": "F", "length_ang": 1.637, "bond_order": 0.6, "charge": -0.6, "hydrogen_bonds_accepted": 0, "angle_from_the_leaving_atom": 67}, {"atoms": "Si6–F9", "group": "F", "length_ang": 1.631, "bond_order": 0.59, "charge": -0.61, "hydrogen_bonds_accepted": 0, "angle_from_the_leaving_atom": 171}, {"atoms": "Si6–F10", "group": "F", "length_ang": 1.694, "bond_order": 0.51, "charge": -0.61, "hydrogen_bonds_accepted": 1, "angle_from_the_leaving_atom": 80}, {"atoms": "Si6–O12", "group": "OH", "length_ang": 1.692, "bond_order": 0.64, "charge": -0.83, "hydrogen_bonds_accepted": 1, "angle_from_the_leaving_atom": 73}], "other_changing_bonds": [{"atoms": "O11–H29", "length_ang": 1.049, "bond_order": 0.61}, {"atoms": "O12–H29", "length_ang": 1.463, "bond_order": 0.21}]}, {"point": "the products' complex", "molecules": "SiHOF₄⁻ + SiC₃H₁₂N⁺ + 2 H₂O", "free_energy_at_25_C_kJ_per_mol": {"ωB97M-V": -76.2, "PBE0-D3(BJ)": -72.1, "r²SCAN-D4": -78.3, "LC-ωPBE-D3(BJ)": -75.6, "ωB97M-V in C-PCM": -75.0}, "energy_without_thermal_terms_by_ωB97M-V_kJ_per_mol": -142.1, "centre": "Si6", "centre's_charge": 2.05, "centre's_neighbours": [{"atoms": "Si6–N5", "group": "NH₃(Si), which leaves", "length_ang": 4.095, "bond_order": 0, "charge": -0.78, "hydrogen_bonds_accepted": 0}, {"atoms": "Si6–F7", "group": "F", "length_ang": 1.703, "bond_order": 0.5, "charge": -0.62, "hydrogen_bonds_accepted": 1}, {"atoms": "Si6–F8", "group": "F", "length_ang": 1.634, "bond_order": 0.6, "charge": -0.6, "hydrogen_bonds_accepted": 0}, {"atoms": "Si6–F9", "group": "F", "length_ang": 1.69, "bond_order": 0.53, "charge": -0.65, "hydrogen_bonds_accepted": 0}, {"atoms": "Si6–F10", "group": "F", "length_ang": 1.635, "bond_order": 0.59, "charge": -0.6, "hydrogen_bonds_accepted": 0}, {"atoms": "Si6–O12", "group": "OH", "length_ang": 1.664, "bond_order": 0.7, "charge": -0.88, "hydrogen_bonds_accepted": 1}]}], "barrier": {"at_25_C_kJ_per_mol": {"ωB97M-V": 66.9, "PBE0-D3(BJ)": 62.3, "r²SCAN-D4": 62.1, "LC-ωPBE-D3(BJ)": 70.0, "ωB97M-V in C-PCM": 76.2}, "range_over_the_methods_kJ_per_mol": 14.1, "that_range_as_percent_of_ωB97M-V's_barrier": 21, "by_ωB97M-V_it_runs": "from intermediate 3 to saddle 4", "its_parts_by_ωB97M-V_kJ_per_mol": {"energy_in_a_vacuum": 104.2, "the_continuum": -28.5, "zero_point_energy": -8.3, "thermal_enthalpy": -0.7, "minus_T_times_entropy": 0.1}, "the_same_rise_by_the_structures'_B3LYP-D4_kJ_per_mol": 65.3, "the_same_rise_in_repeats_kJ_per_mol": {"ωB97M-V/def2-QZVPPD": 65.3, "ωB97M-V by Psi4": 68.2}}, "rates": [{"celsius": 25, "barrier_by_ωB97M-V_kJ_per_mol": 66.9, "log10_of_the_rate_per_second_with_1_mol_per_L_of_etchant": {"ωB97M-V": 1.1, "PBE0-D3(BJ)": 1.9, "r²SCAN-D4": 1.9, "LC-ωPBE-D3(BJ)": 0.5, "ωB97M-V in C-PCM": -0.6}}, {"celsius": 80, "barrier_by_ωB97M-V_kJ_per_mol": 67.2, "log10_of_the_rate_per_second_with_1_mol_per_L_of_etchant": {"ωB97M-V": 2.9, "PBE0-D3(BJ)": 3.6, "r²SCAN-D4": 3.6, "LC-ωPBE-D3(BJ)": 2.5, "ωB97M-V in C-PCM": 1.5}}], "net_reaction": {"about": "That bond's reaction with the neutral reagent, between separate molecules in the continuum with no explicit water, each at 1 mol/L but for water, which is pure. Against eight measured equilibria, ωB97M-V's net reactions are 28 kJ/mol (109%) too favourable for the four in which HF replaces a borate's OH, and 6 (47%) off on average for the rest. Against the NBS tables (Wagman et al., J. Phys. Chem. Ref. Data 11, Suppl. 2, 1982), ωB97M-V in SMD hydrates a lone HF 14 kJ/mol (43%) too weakly, and a water 4 kJ/mol (16%) too strongly, which by itself makes the side with HF too high.", "smiles": "C[Si](C)(C)N[Si](F)(F)F + F >> C[Si](C)(C)N + F[Si](F)(F)F", "free_energy_at_25_C_kJ_per_mol": {"ωB97M-V": -30.5, "PBE0-D3(BJ)": -26.8, "r²SCAN-D4": -36.9, "LC-ωPBE-D3(BJ)": -22.7, "CCSD(T)": -35.7, "ωB97M-V in C-PCM": -35.3}, "energy_without_thermal_terms_by_ωB97M-V_kJ_per_mol": -21.9}, "other_saddles_or_held_points": {"about": "These are the structures' own B3LYP-D4 energies, with no thermal terms, above the reactants' complex. None is on the paths above.", "list": [{"between": ["intermediate 3", "an adduct"], "is_a_saddle": true, "energy_kJ_per_mol": -42.0, "changing_bonds_ang": ["O–H 1.44", "O–H 2.25", "O–H 1.06"]}, {"between": ["intermediate 3", "an adduct"], "is_a_saddle": true, "energy_kJ_per_mol": -30.5, "changing_bonds_ang": ["Si–F 2.45", "F–H 1.04", "O–H 1.36"]}, {"between": ["the products' complex", "an adduct"], "is_a_saddle": true, "energy_kJ_per_mol": 3.6, "changing_bonds_ang": ["N–Si 3.16", "O–H 1.39", "O–H 1.08"]}, {"between": ["an adduct", "an adduct"], "is_a_saddle": true, "energy_kJ_per_mol": 3.9, "changing_bonds_ang": ["N–H 1.25", "F–H 1.19", "F–H 1.63", "O–H 1.41", "O–H 1.07"]}, {"between": ["the reactants' complex", "an adduct"], "is_a_saddle": true, "energy_kJ_per_mol": 6.0, "changing_bonds_ang": ["Si–O 2.24"]}, {"between": ["the reactants' complex", "intermediate 2"], "is_a_saddle": true, "energy_kJ_per_mol": 20.0, "changing_bonds_ang": ["Si–F 2.38", "F–H 1.19", "O–H 1.16"]}]}, "starts_in_the_search": 8879, "series": ["SiF₃ bound to N, in which what changes is the group that leaves", "SiF₃–NHSi(CH₃)₃ with each etchant"], "structures_ang": {"the separate cluster": ["C 0.979 1.943 -0.224", "Si 0.353 0.273 0.319", "C -1.317 0.399 1.140", "C 1.602 -0.570 1.416", "N 0.121 -0.733 -1.123", "Si -1.263 -1.390 -1.757", "F -0.970 -2.171 -3.116", "F -2.409 -0.329 -2.095", "F -2.012 -2.435 -0.807", "H 1.165 2.593 0.647", "H 1.925 1.844 -0.781", "H 0.248 2.445 -0.879", "H -1.234 1.020 2.047", "H -1.697 -0.590 1.446", "H -2.065 0.871 0.482", "H 2.554 -0.720 0.881", "H 1.809 0.040 2.311", "H 1.237 -1.556 1.747", "H 0.974 -0.933 -1.653"], "the reactants' complex": ["C 1.709 -1.527 -1.958", "Si 0.731 -1.697 -0.380", "C -0.965 -2.408 -0.673", "C 1.659 -2.689 0.897", "N 0.494 -0.039 0.234", "Si 1.575 1.227 0.179", "F 3.102 0.810 0.392", "F 1.590 1.995 -1.219", "F 1.258 2.330 1.282", "F -1.344 0.365 2.454", "O -1.628 1.101 -1.558", "O -1.795 2.735 2.330", "O -1.662 3.489 -0.217", "H 2.702 -1.081 -1.780", "H 1.176 -0.901 -2.691", "H 1.870 -2.520 -2.409", "H -1.563 -2.389 0.254", "H -0.887 -3.457 -1.003", "H -1.510 -1.844 -1.446", "H 1.812 -3.725 0.552", "H 2.647 -2.245 1.100", "H 1.098 -2.726 1.846", "H -0.160 0.020 1.030", "H -1.554 1.364 2.404", "H -0.973 0.618 -1.011", "H -2.458 0.616 -1.433", "H -2.692 2.946 2.633", "H -1.746 3.044 1.377", "H -1.655 2.653 -0.749", "H -0.830 3.937 -0.436"], "saddle 1": ["C -0.516 -2.545 2.246", "Si 0.569 -1.300 1.375", "C 1.994 -2.137 0.512", "C 1.173 -0.004 2.573", "N -0.352 -0.505 0.071", "Si -1.875 0.210 0.153", "F -3.213 -0.657 -0.013", "F -2.003 0.557 1.736", "F -2.105 1.684 -0.435", "F -1.833 -0.218 -2.095", "O 0.338 3.084 -2.673", "O 1.462 1.729 -0.622", "O -1.517 1.550 -3.604", "H -1.383 -2.058 2.720", "H 0.051 -3.068 3.034", "H -0.893 -3.301 1.537", "H 2.630 -2.662 1.244", "H 1.634 -2.879 -0.219", "H 2.621 -1.404 -0.020", "H 1.749 -0.479 3.385", "H 0.332 0.543 3.028", "H 1.828 0.725 2.071", "H -0.150 -0.893 -0.852", "H -1.687 0.664 -2.829", "H 0.776 2.614 -1.913", "H 1.042 3.243 -3.321", "H 1.588 2.252 0.184", "H 0.853 1.004 -0.355", "H -2.330 2.080 -3.663", "H -0.784 2.171 -3.254"], "intermediate 1": ["C -0.655 1.409 0.943", "Si -1.213 -0.249 0.293", "C -2.881 -0.092 -0.532", "C -1.283 -1.493 1.684", "N -0.019 -0.922 -0.856", "Si 0.087 -0.532 -2.557", "F 0.224 -2.162 -3.001", "F -1.216 -0.376 -3.535", "F 1.547 -0.237 -3.244", "F -0.029 1.148 -2.202", "O 2.361 -0.185 0.088", "O 2.309 -0.161 2.671", "O 2.240 2.161 -0.977", "H 0.334 1.344 1.423", "H -1.376 1.761 1.700", "H -0.604 2.161 0.143", "H -2.862 0.648 -1.348", "H -3.206 -1.058 -0.953", "H -3.639 0.232 0.201", "H -1.992 -1.164 2.461", "H -1.610 -2.482 1.322", "H -0.294 -1.613 2.157", "H 0.016 -1.938 -0.737", "H 1.398 1.992 -1.453", "H 1.430 -0.522 -0.251", "H 2.345 -0.182 1.108", "H 2.749 -0.933 3.063", "H 1.388 -0.213 2.977", "H 2.411 0.783 -0.240", "H 2.039 2.872 -0.349"], "saddle 2": ["C -0.662 1.429 0.945", "Si -1.207 -0.236 0.315", "C -2.858 -0.126 -0.545", "C -1.261 -1.485 1.699", "N 0.030 -0.894 -0.829", "Si 0.086 -0.514 -2.555", "F 0.190 -2.148 -2.969", "F -1.241 -0.359 -3.494", "F 1.536 -0.242 -3.261", "F -0.012 1.158 -2.197", "O 2.316 -0.216 0.058", "O 2.310 -0.202 2.692", "O 2.276 2.201 -0.997", "H 0.324 1.374 1.431", "H -1.390 1.787 1.692", "H -0.609 2.170 0.135", "H -2.852 0.628 -1.347", "H -3.141 -1.096 -0.984", "H -3.637 0.158 0.182", "H -1.977 -1.166 2.474", "H -1.577 -2.476 1.332", "H -0.273 -1.595 2.175", "H 0.050 -1.912 -0.718", "H 1.431 2.038 -1.464", "H 1.275 -0.536 -0.318", "H 2.317 -0.221 1.065", "H 2.667 -1.018 3.078", "H 1.395 -0.154 3.016", "H 2.412 0.740 -0.242", "H 2.083 2.913 -0.367"], "intermediate 2": ["C 2.712 -0.049 -0.719", "Si 0.921 0.334 -1.013", "C 0.470 2.079 -0.570", "C 0.323 -0.158 -2.699", "N -0.033 -0.701 0.194", "Si 0.075 -2.514 0.137", "F 0.999 -3.255 -0.982", "F -0.761 -3.398 1.220", "F -1.232 -2.545 -0.917", "F 1.386 -2.449 1.184", "O -1.851 1.790 2.363", "O -2.703 0.412 0.093", "O 0.507 0.445 2.754", "H 2.951 -1.095 -0.964", "H 2.989 0.137 0.331", "H 3.333 0.601 -1.357", "H -0.613 2.250 -0.682", "H 0.753 2.312 0.468", "H 0.998 2.780 -1.236", "H 0.573 -1.204 -2.932", "H -0.768 -0.032 -2.783", "H 0.801 0.484 -3.457", "H -1.027 -0.410 0.091", "H 0.250 -0.369 1.146", "H -2.523 1.707 3.056", "H -2.230 1.327 1.581", "H -3.471 -0.175 0.179", "H -2.888 0.957 -0.688", "H 0.410 -0.195 3.474", "H -0.352 0.936 2.726"], "saddle 3": ["C -2.230 0.488 0.353", "Si -1.276 -0.972 -0.272", "C -1.079 -2.300 1.010", "C -1.865 -1.633 -1.902", "N 0.465 -0.379 -0.558", "Si 0.788 0.990 -1.755", "F 1.188 -0.175 -2.882", "F -0.584 1.418 -2.507", "F 0.543 2.066 -0.482", "F 2.031 1.913 -2.266", "O 1.743 0.164 2.006", "O 3.391 0.225 -0.247", "O 0.416 2.541 2.263", "H -3.248 0.163 0.624", "H -1.757 0.911 1.253", "H -2.314 1.281 -0.405", "H -0.424 -3.109 0.649", "H -2.063 -2.736 1.248", "H -0.651 -1.893 1.940", "H -1.944 -0.841 -2.660", "H -2.861 -2.087 -1.772", "H -1.183 -2.413 -2.278", "H 1.008 -1.199 -0.857", "H 2.993 0.237 0.649", "H 0.958 3.304 2.517", "H 1.593 -0.473 2.720", "H 0.850 -0.141 0.380", "H 1.298 1.002 2.279", "H 3.822 1.088 -0.337", "H 0.389 2.562 1.288"], "intermediate 3": ["C 2.153 2.739 0.986", "Si 0.656 1.709 0.567", "C 0.138 0.677 2.023", "C -0.687 2.763 -0.164", "N 1.249 0.571 -0.745", "Si 0.141 -0.758 -1.603", "F -0.773 -2.001 -2.318", "F -1.172 -0.306 -0.672", "F -0.221 0.330 -2.821", "F 1.529 -1.322 -2.370", "O -1.282 -2.893 1.241", "O 0.600 -1.905 -0.183", "O -2.875 -3.135 -0.945", "H 2.509 3.301 0.107", "H 1.904 3.467 1.776", "H 2.981 2.111 1.352", "H -0.085 1.338 2.877", "H 0.950 -0.003 2.327", "H -0.756 0.077 1.803", "H -0.955 3.561 0.548", "H -1.589 2.179 -0.391", "H -0.339 3.245 -1.093", "H 2.072 0.079 -0.378", "H 1.631 1.146 -1.506", "H -0.150 -2.282 0.413", "H -1.647 -2.221 1.839", "H -3.021 -4.041 -1.257", "H 1.199 -2.633 -0.415", "H -1.972 -3.030 0.540", "H -2.186 -2.766 -1.537"], "saddle 4": ["C -1.663 -0.642 1.442", "Si -1.454 0.936 0.457", "C -2.504 0.930 -1.091", "C -1.971 2.383 1.539", "N 0.204 1.016 -0.054", "Si 1.092 -1.289 -2.270", "F -0.490 -1.702 -2.668", "F 0.851 0.188 -2.932", "F 1.738 -2.274 -3.398", "F 2.616 -0.768 -1.745", "O 1.954 -1.520 1.436", "O 0.910 -2.070 -0.780", "O 3.537 0.252 0.614", "H -1.462 -1.533 0.827", "H -2.690 -0.723 1.836", "H -0.976 -0.660 2.305", "H -2.310 1.831 -1.698", "H -2.287 0.049 -1.715", "H -3.577 0.921 -0.839", "H -1.850 3.341 1.005", "H -1.358 2.429 2.456", "H -3.028 2.296 1.844", "H 0.941 0.923 0.641", "H 0.039 -2.479 -0.655", "H 4.477 0.066 0.768", "H 1.272 -1.136 2.017", "H 0.472 1.717 -0.742", "H 2.645 -0.768 1.207", "H 1.497 -1.762 0.524", "H 3.376 0.049 -0.332"], "the products' complex": ["C 0.336 -1.429 -0.959", "Si -1.305 -1.175 -0.134", "C -1.829 -2.612 0.916", "C -2.635 -0.558 -1.267", "N -1.015 0.190 1.083", "Si 0.939 2.719 -1.477", "F 0.291 2.501 0.083", "F 0.947 4.334 -1.228", "F 1.551 2.948 -3.035", "F -0.429 2.081 -2.106", "O 1.084 -0.570 2.794", "O 2.229 1.762 -1.043", "O 3.036 0.619 1.312", "H 0.274 -2.290 -1.645", "H 0.634 -0.547 -1.546", "H 1.124 -1.638 -0.219", "H -1.040 -2.888 1.634", "H -2.034 -3.487 0.279", "H -2.747 -2.377 1.480", "H -3.559 -0.335 -0.709", "H -2.869 -1.326 -2.022", "H -2.311 0.354 -1.792", "H -1.867 0.448 1.596", "H 3.490 1.320 1.803", "H 1.820 -0.163 2.269", "H 1.232 -1.526 2.739", "H 2.891 1.633 -1.738", "H -0.298 -0.097 1.795", "H -0.649 1.059 0.652", "H 2.712 1.053 0.486"]}, "run_times": ["search by a learned potential (OrbMol-v2) plus a model of solvation (30 atoms): 788 s on 32 vCPUs (Intel Xeon).", "convergence of saddles, with the descents to their ends, by B3LYP-D4 in C-PCM water, in PySCF, 10 runs (30 atoms): 393 to 1,180 s each on 8 vCPUs (AMD EPYC, Intel Xeon).", "relaxation of the lowest candidates by B3LYP-D4 in C-PCM water, in PySCF, 7 runs (19 to 30 atoms): 65 to 708 s each on 8 vCPUs (AMD EPYC, Intel Xeon).", "vibrations by B3LYP-D4 in C-PCM water, in PySCF, 9 runs (30 atoms): 582 to 1,246 s each on 32 vCPUs (AMD EPYC, Intel Xeon).", "def2-TZVPD single points in PySCF, in four functionals in SMD water, and in ωB97M-V also in C-PCM and a vacuum, 15 runs (30 atoms): 566 to 1,085 s each on 8 vCPUs (AMD EPYC, Intel Xeon).", "search by a learned potential (OrbMol-v2) plus a model of solvation, 3 runs (11 to 19 atoms): 29 to 238 s each on 16 vCPUs (AMD EPYC).", "vibrations by B3LYP-D4 in C-PCM water, in PySCF (19 atoms): 303 s on 16 vCPUs (Intel Xeon).", "relaxation of the lowest candidates by B3LYP-D4 in C-PCM water, in PySCF, 4 runs (2 to 16 atoms): 12 to 117 s each on 4 vCPUs (AMD EPYC, Intel Xeon).", "vibrations by B3LYP-D4 in C-PCM water, in PySCF, 4 runs (2 to 16 atoms): 7 to 258 s each on 4 vCPUs (AMD EPYC).", "search by a learned potential (OrbMol-v2) plus a model of solvation, 2 runs (2 to 5 atoms): 11 to 22 s each on 4 vCPUs (AMD EPYC, Intel Xeon).", "ωB97M-V/def2-QZVPPD single point in SMD water, in PySCF, 9 runs (30 atoms): 331 to 555 s each on 16 vCPUs (AMD EPYC, Intel Xeon).", "def2-TZVPD single points in PySCF, in four functionals in SMD water, and in ωB97M-V also in C-PCM and a vacuum, 5 runs (2 to 19 atoms): 11 to 369 s each on 4 vCPUs (AMD EPYC, Intel Xeon).", "ωB97M-V/def2-QZVPPD single point in SMD water, in PySCF (19 atoms): 177 s on 8 vCPUs (AMD EPYC).", "ωB97M-V/def2-QZVPPD single point in SMD water, in PySCF (11 atoms): 45 s on 4 vCPUs (Intel Xeon)."]}